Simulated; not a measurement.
{"formula": "Rb3Ti3O(PO4)3(P2O7)", "space_group": "Pca2_1", "property": "the band gap in LAK, TASK, mTASK or HLE17, semilocal stand-ins for a hybrid", "method": {"name": "a meta-GGA made for gaps, starting from the crystal as relaxed in r²SCAN", "program": "VASP 6.6.1", "settings": {"functional": "TASK"}, "run_in": "TASK", "in_general": "Each meta-GGA is self-consistent on the ground state's structure and magnetic order, without spin–orbit coupling. Against measured gaps, our mean signed errors for s–p semiconductors and for insulators over 4.5 eV were: TASK +0.1 and −0.5 eV, mTASK +0.4 and +0.5, LAK −0.2 and −2.4, HLE17 −0.3 and −1.7, and r²SCAN −0.6 and −2.5. All were low for oxides with empty d shells, and TASK averaged −0.7 in oxides and fluorides. VASP gives the levels, and our own scripts find the band edges. Any check in GPAW calls Libxc through a wrapper of our own for LAK and HLE17, and makes some of its PAW files afresh."}, "structure": {"cell": {"a": 18.358, "b": 6.316, "c": 14.847}, "sites": [["Rb", "4a", 0.1486, 0.1321, 0], ["Rb", "4a", 0.1534, 0.1291, 0.5536], ["Rb", "4a", 0.176, 0.1513, 0.2785], ["Ti", "4a", 0.0444, 0.7439, 0.1528], ["Ti", "4a", 0.0514, 0.7441, 0.3897], ["Ti", "4a", 0.1476, 0.7524, 0.7811], ["P", "4a", 0.0025, 0.2457, 0.4204], ["P", "4a", 0.0101, 0.755, 0.6236], ["P", "4a", 0.1024, 0.2547, 0.7775], ["P", "4a", 0.2225, 0.641, 0.1284], ["P", "4a", 0.2269, 0.6437, 0.4373], ["O", "4a", 0.0164, 0.7587, 0.0198], ["O", "4a", 0.0285, 0.759, 0.5236], ["O", "4a", 0.0358, 0.4407, 0.1469], ["O", "4a", 0.0393, 0.0562, 0.1481], ["O", "4a", 0.0487, 0.4408, 0.3974], ["O", "4a", 0.0509, 0.0558, 0.3958], ["O", "4a", 0.0537, 0.2527, 0.8612], ["O", "4a", 0.0593, 0.2512, 0.6895], ["O", "4a", 0.067, 0.7594, 0.8627], ["O", "4a", 0.0705, 0.7481, 0.2696], ["O", "4a", 0.0818, 0.762, 0.6781], ["O", "4a", 0.1477, 0.7469, 0.117], ["O", "4a", 0.1509, 0.4527, 0.7795], ["O", "4a", 0.1546, 0.0645, 0.7805], ["O", "4a", 0.1556, 0.755, 0.4124], ["O", "4a", 0.2112, 0.7593, 0.8881], ["O", "4a", 0.2219, 0.4058, 0.1316], ["O", "4a", 0.2277, 0.4089, 0.4316], ["O", "4a", 0.2341, 0.7237, 0.5405], ["O", "4a", 0.2358, 0.7554, 0.7039]], "relaxed_in": "r²SCAN", "starting_structure": "a measured one from the Crystallography Open Database"}, "values": {"band_gap_in_TASK_in_eV": 3.43, "excess_of_the_least_direct_gap_over_the_band_gap_in_TASK_in_eV": 0.03}, "notes_on_the_results": {"notes": ["Band gap in TASK, by VASP, on the structure that r²SCAN gave: 3.43 eV, indirect, from Γ to a point near k = (0, 0.3, 0). At their nearest, the two edges' k-points lie 0.30 Å⁻¹ apart. The least direct gap is 3.46 eV, at Γ. Here k is in the reciprocal axes of the conventional cell.", "Band gap in r²SCAN itself, by our DFT code in the ground state: 3.07 eV, indirect, from Γ to a point near k = (0, 0.33, 0)."]}, "run_times": {"this_calculation": ["VASP, TASK ground state and band-edge search (124 atoms, 6 k-points): 3.9 h on 60 vCPUs (AMD EPYC)."]}}